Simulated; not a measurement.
{"formula": "Na2SrP4O12", "space_group": "P4/nbm", "property": "band gap under pressure", "method": {"name": "r²SCAN, from cells of slightly less and more volume with the shape and atoms relaxed, at 0 K", "program": "dft", "known_error": "In our tests of r²SCAN on nine mostly stiff crystals without moments, the gap's dE/d ln V was on average 1.0 eV from the measured one and its dE/dP 7 meV per GPa, though a soft crystal's error per GPa can be many times that."}, "notes": ["The remaining notes are on the crystal's structure and ground state.", "The gap in r²SCAN is typically 20 to 30% too narrow, by our tests."], "structure": {"origin_choice": 2, "cell": {"a": 9.846, "c": 4.996}, "sites": [["Na", "4e", 0, 0, 0], ["Sr", "2a", 0.25, 0.25, 0], ["P", "8l", 0.5374, 0.25, 0.5], ["O", "8m", 0.1402, 0.8598, 0.3686], ["O", "16n", 0.0368, 0.1879, 0.272]], "relaxed_in": "r²SCAN", "starting_structure": "a measured one from the Crystallography Open Database"}, "values": {"gap_slope_with_pressure_meV_per_GPa": 56.0, "gap_slope_with_log_volume_eV": -3.45, "least_direct_gap_slope_with_log_volume_eV": -3.45, "hydrostatic_bulk_modulus_GPa": 61.6}, "ground_state": {"method": "r²SCAN", "program": "dft", "energy_above_hull_meV_per_atom": 0, "band_gap_eV": 6.3, "magnetic_order": "none"}, "notes_on_the_results": {"notes": ["With 2% less and more volume (steps of 0.02 in ln V), and the shape and atoms relaxed, the pressure changes by +1.30 and −1.17 GPa, which is a bulk modulus of 61.6 GPa. Each 1% of volume changes a by 0.29% and c by 0.43%.", "The r²SCAN gap changes by +69 meV when squeezed and by −69 meV when stretched, so dE/d ln V is −3.45 eV and dE/dP is 56.0 meV per GPa.", "The gap stays direct, so the least direct gap has nearly the same slope."]}, "run_times": {"this_property": ["r²SCAN relaxation in a fixed cell, 5 runs (38 atoms, 80 k-points): from 16 s (2 steps) to 29 s (5 steps) on 16 vCPUs (AMD EPYC), summing to 1.9 min.", "r²SCAN single point with band energies, 3 runs (38 atoms, 24 k-points): from 9 s (bands at 11 k-points) to 17 s (bands at 40 k-points) on 16 vCPUs (AMD EPYC), summing to 41 s.", "Together these used 41 vCPU-minutes."]}}